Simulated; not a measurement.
{"formula": "TmPd2Si", "space_group": "Pnma", "property": "relaxed structure and formation energy", "method": {"name": "r²SCAN", "program": "our DFT code", "known_error": "On compounds of trivalent lanthanides with 4f in the core in our tests, it missed measured volumes by 1.5% and five formation enthalpies by 0.1 eV per atom on average. Its competing phases and elements may have used one too. Put on one zero, their energies agreed within 0.13 meV per atom in nine of ten, but about one magnetic run in fifty ended in another state."}, "notes": ["A learned potential took the relaxation's first steps, and DFT finished it. No distortion of lower symmetry was looked for, except any that an order of spins or orbitals brings, so the crystal may be unstable against one.", "The hull is built from a list of measured and predicted phases of these elements, in the same method. Most of those were relaxed by a learned potential and then loosely by DFT, which in a few left the potential's cell as it was.", "The states at the Fermi level are averaged over about 0.1 eV.", "Our list of phases has no other structure of this formula, so none was compared.", "Tm is calculated as trivalent, with its 4f electrons held in the core, so their moment and levels are left out. Its PAW file is pslibrary's, regenerated with an added f projector that was set by agreement with VASP.", "Holding 4f in the core leaves false steps in formation energy from one lanthanide to the next. The energy above the hull mostly cancels these steps. A frozen 4f shell overstates the lanthanides' contraction. In our r²SCAN tests against measured cells, insulators' volumes were typically 2% too large with Pr or Nd and 1 to 2% too small with Dy to Tm, against 0.5% too large with Y, La or Lu."], "values": {"formation_energy_eV_per_atom": -1.034, "energy_above_hull_meV_per_atom": 0, "band_gap_eV": 0.0, "states_at_fermi_level_per_eV_per_atom": 0.31, "unenhanced_sommerfeld_coefficient_mJ_per_K2_per_mol_of_atoms": 0.72, "density_g_per_cm3": 9.99, "volume_Å3_per_atom": 17.02, "magnetic_order_without_4f_moments": "none", "dimensions_of_bonding": 3, "is_polar": false, "nearest_neighbours_Å": {"Pd–Si": 2.46, "Tm–Si": 2.93}, "neighbours": {"Tm": "3 Si (1 at 2.93, 1 at 2.94 and 1 at 2.96 Å) and 8 Pd at 2.94 to 3.14 Å", "Pd": "3 Si (1 at 2.46, 1 at 2.48 and 1 at 2.58 Å), 4 Pd (1 at 2.75, 1 at 2.86 and 2 at 3.00 Å) and 4 Tm at 2.94 to 3.14 Å", "Si": "6 Pd (2 at 2.46, 2 at 2.48 and 2 at 2.58 Å) and 3 Tm (1 at 2.93, 1 at 2.94 and 1 at 2.96 Å)"}, "shortest_distances_of_other_pairs_Å": {"Tm–Tm": 3.79, "Si–Si": 3.79}, "lowest_mixture_of_other_formulas": [{"formula": "Tm2Pd5Si2", "space_group": "P4/mmm", "share_of_atoms": 0.75, "formation_energy_eV_per_atom": -1.01, "structure_is_from": "Alexandria"}, {"formula": "TmPdSi", "space_group": "Pmmn", "share_of_atoms": 0.25, "formation_energy_eV_per_atom": -1.075, "structure_is_by_analogy": true}], "energy_above_that_mixture_meV_per_atom": -8}, "structure": {"cell": {"a": 7.203, "b": 6.929, "c": 5.457}, "sites": [["Tm", "4c", 0.0272, 0.25, 0.1425], ["Pd", "8d", 0.1791, 0.0514, 0.5929], ["Si", "4c", 0.3781, 0.25, 0.8588]], "relaxed_in": "r²SCAN", "before_relaxation": {"source": "a calculated one from the Materials Project", "space_group": "Pnma", "cell": {"a": 7.211, "b": 6.936, "c": 5.459}, "sites": [["Tm", "4c", 0.0275, 0.25, 0.1417], ["Pd", "8d", 0.179, 0.0515, 0.5931], ["Si", "4c", 0.3783, 0.25, 0.8591]]}}, "notes_on_the_results": {"notes": ["The formation energy is relative to hcp Tm (taken without spin, though weak 5d moments would lower it by about 25 meV per atom), fcc Pd (ferromagnetic in r²SCAN, unlike the real metal; the moments lower it by about 10 meV per atom) and diamond Si.", "The relaxed crystal is itself among the listed phases, one from the Materials Project, and the Materials Project or the COD lists a sample in its space group.", "No lower state came from starting with parallel or opposed spins."]}, "run_times": {"relaxation_and_ground_state": ["Our DFT code, r²SCAN single point, 3 runs (16 atoms): from 17 s (120 k-points, light settings) to 31 s (48 k-points, spin-polarised) on 4 vCPUs (AMD EPYC), summing to 70 s.", "Our DFT code, r²SCAN single point, 9 runs: from 11 s (16 atoms, 120 k-points, spin-polarised, light settings) to 42 s (32 atoms, 64 k-points, spin-polarised, light settings) on 16 vCPUs (AMD EPYC), summing to 2.9 min.", "Our DFT code, r²SCAN relaxation (16 atoms, 160 k-points, 5 steps): 16 s on 16 vCPUs (AMD EPYC).", "Our DFT code, r²SCAN single point with band energies (16 atoms, 160 k-points, bands at 170 k-points): 21 s on 16 vCPUs (AMD EPYC).", "Together these used 61 vCPU-minutes."]}}